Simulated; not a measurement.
{"formula": "CaC2O4", "space_group": "Pmna", "property": "surface energy and band edges", "of": {"face": "(0 0 1)", "termination": "CaO, with 2 O at 0.65 Å beneath it as cut"}, "method": {"name": "r²SCAN on a slab, with HSE06 for the band edges that are marked so", "program": "dft", "known_error": "In our tests on ten faces, ionisation energies were on average 0.4 eV off in HSE06 and 0.8 in r²SCAN, and up to 1.1 and 1.7 too low (MgO), and seven faces' affinities 0.3 and 0.4 eV off on average, and up to 0.9 and 1.2; the surface energy is untested."}, "notes": ["The cut breaks 8.8 Ca–O (2.41 Å) bonds per nm², for the two new faces together.", "The slab is bare and stoichiometric. A learned potential (PET-OMat) chose its cut and starting positions, from which r²SCAN relaxed it, with its middle held. A reconstruction may have been missed.", "The remaining notes are on the crystal's structure and ground state.", "The gap in r²SCAN is typically 20 to 30% too narrow, by our tests."], "caution": "The crystal's structure or ground state is in some doubt; see the notes after the results.", "values": {"surface_energy_J_per_m2": 0.45, "ionisation_energy_eV": 5.65, "electron_affinity_eV": 2.06, "ionisation_energy_hse06_eV": 6.51, "electron_affinity_hse06_eV": 1.58, "gap_at_face_eV": 3.59, "tensile_surface_stress_averaged_over_directions_N_per_m": 0.2, "outer_atoms_move_out_from_slab_middle_A": {"Ca": -0.22, "O": -0.07}}, "structure": {"cell": {"a": 7.375, "b": 6.198, "c": 9.56}, "sites": [["Ca", "4h", 0, 0.0911, 0.1797], ["C", "4e", 0.3943, 0, 0], ["C", "4h", 0, 0.4335, 0.9307], ["O", "4h", 0, 0.2311, 0.9459], ["O", "4h", 0, 0.4667, 0.182], ["O", "8i", 0.1815, 0.0502, 0.3872]], "relaxed_in": "r²SCAN", "starting_structure": "a calculated one from the Materials Project", "slab": {"atoms": 84, "thickness_A": 28.7, "surface_cell": {"a": 6.2, "b": 7.38, "gamma": 90.0}}}, "ground_state": {"method": "r²SCAN", "program": "dft", "energy_above_hull_meV_per_atom": 70, "magnetic_order": "none"}, "notes_on_the_results": {"notes": ["The remaining notes are on the crystal's structure and ground state.", "The crystal's relaxation began in space group P2/m with 28 atoms in the primitive cell, and ended within 0.03 Å of the higher symmetry of space group Pmna.", "Learned potentials relaxed some other structures of this formula and put them higher, and DFT didn't calculate them, so one may still be lower."]}, "run_times": {"this_property": ["The learned potential PET-OMat, first guess at the structure, which DFT may not use (28 atoms): 14 s on 4 vCPUs (AMD EPYC).", "The learned potential PET-OMat, screening and relaxations of candidate slabs, 4 runs: from 12 s (at most 128 atoms) to 15 min (at most 128 atoms, 12 faces) on 16 vCPUs, summing to 22 min.", "r²SCAN relaxation in a fixed cell, 7 runs (cell with vacuum): from 30 s (56 atoms, 6 k-points, 5 steps) to 8.6 min (224 atoms, 12 k-points, 7 steps) on 16 vCPUs (AMD EPYC), summing to 19 min.", "r²SCAN single point, 9 runs: from 8 s (28 atoms, 48 k-points) to 6.3 min (224 atoms, 18 k-points, cell with vacuum) on 16 vCPUs (AMD EPYC), summing to 15 min.", "r²SCAN single point, 3 runs: from 12 s (28 atoms, 36 k-points) to 47 s (56 atoms, 4 k-points, cell with vacuum) on 4 vCPUs (AMD EPYC), summing to 1.7 min.", "r²SCAN single point with band energies, 2 runs (84 atoms, 12 k-points, cell with vacuum): 68 s (bands at 16 k-points) and 80 s (bands at 17 k-points) on 16 vCPUs (AMD EPYC).", "r²SCAN single point with band energies, 2 runs (28 atoms, bands at 1 k-point): 10 s (12 k-points) and 16 s (24 k-points) on 4 vCPUs (AMD EPYC).", "HSE06 single point with band energies (28 atoms, 12 k-points, bands at 1 k-point): 18 s on 16 vCPUs (AMD EPYC).", "HSE06 single point, 2 runs (56 atoms, 4 k-points, cell with vacuum): 12 to 13 min each on 16 vCPUs (AMD EPYC).", "HSE06 single point (140 atoms, 4 k-points, cell with vacuum): 14 min on 16 vCPUs (AMD EPYC).", "Together these used 27 vCPU-hours.", "These runs were for 3 cuts of its faces together."]}}